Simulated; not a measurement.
{"material": "amorphous Zr₅₀Bi₃₇Ti₁₃ oxide", "nominal_atomic_percent": {"Bi": 13.14, "O": 64.48, "Ti": 4.62, "Zr": 17.76}, "how_its_cells_were_made": "The learned potential PET-MAD-S 1.6 cooled 6 melts of about 101 atoms (starting temperature 3600 to 4400 K) at 78 to 270 K/ps, with its pressure corrected to DFT's, to 45% of their starting temperature, and then to 300 K in a few ps. VASP, in r²SCAN+rVV10 without spin, then relaxed each glass's atoms and volume at 0 K. Springs kept the hot anions from pairing. So fast a quench leaves more disorder than a real glass has, and the composition may really crystallise or unmix.", "cell": "Number 6 of 6. One cell's values scatter about the glass's.", "atoms_in_the_cell": {"Bi": 14, "O": 65, "Ti": 4, "Zr": 18}, "structure": {"method": "A learned potential's quench, last relaxed in r²SCAN+rVV10 by our DFT code.", "cubic_cell_side_angstrom": 11.43, "positions_angstrom": {"Bi": [[8.72, 6.06, 1.95], [7.33, 9.5, 2.39], [0.8, 6.0, 1.51], [7.79, 0.5, 5.91], [0.28, 9.66, 8.43], [10.24, 4.94, 9.55], [1.23, 5.13, 6.62], [1.98, 6.83, 9.27], [4.26, 2.69, 6.36], [4.82, 11.01, 4.51], [10.8, 1.71, 8.91], [11.36, 8.01, 4.73], [7.72, 1.83, 0.51], [8.91, 7.9, 7.21]], "O": [[10.77, 3.78, 4.94], [10.26, 6.97, 8.63], [5.09, 6.24, 9.95], [3.12, 2.77, 3.03], [3.14, 10.27, 1.41], [9.24, 4.36, 7.45], [3.69, 4.54, 1.35], [5.86, 1.99, 7.75], [0.92, 0.32, 8.36], [0.24, 3.64, 1.89], [5.91, 2.32, 2.0], [5.35, 8.69, 3.64], [10.69, 9.12, 6.6], [4.11, 6.64, 2.7], [2.11, 1.97, 0.56], [1.6, 5.33, 3.56], [3.16, 1.97, 8.36], [2.36, 9.59, 10.46], [9.49, 10.28, 2.65], [11.14, 2.57, 10.82], [6.53, 7.85, 7.91], [0.37, 1.42, 3.24], [7.64, 7.47, 3.11], [0.88, 5.02, 8.89], [10.0, 0.06, 10.0], [8.18, 6.25, 10.28], [6.31, 4.71, 8.22], [8.25, 1.71, 3.48], [4.63, 6.93, 5.83], [9.78, 0.17, 5.36], [6.99, 10.59, 4.39], [1.52, 7.24, 6.0], [10.15, 6.57, 5.67], [4.8, 9.89, 6.32], [5.55, 1.71, 4.84], [5.43, 4.7, 4.16], [2.6, 6.35, 11.12], [6.8, 1.18, 10.04], [8.66, 1.27, 8.11], [10.58, 6.63, 2.81], [3.32, 0.77, 6.07], [8.03, 3.47, 9.94], [3.13, 5.7, 7.76], [5.02, 3.26, 10.74], [7.18, 10.46, 7.57], [8.73, 8.64, 0.74], [7.4, 6.26, 5.68], [2.77, 9.18, 4.39], [6.08, 9.83, 9.88], [0.49, 11.21, 1.0], [11.18, 9.07, 11.2], [4.71, 8.38, 0.69], [4.48, 0.66, 11.38], [2.08, 9.84, 7.25], [8.17, 4.63, 3.48], [9.88, 1.19, 1.31], [6.3, 5.47, 0.83], [7.94, 11.12, 0.26], [1.6, 8.21, 1.83], [10.75, 6.27, 11.25], [7.6, 3.27, 5.77], [4.06, 8.21, 8.21], [9.0, 9.21, 9.19], [4.13, 11.05, 8.87], [2.39, 3.74, 5.33]], "Ti": [[0.35, 1.98, 0.98], [5.63, 9.44, 8.1], [1.42, 9.67, 0.62], [2.77, 0.22, 7.74]], "Zr": [[6.03, 6.72, 4.35], [4.86, 1.65, 9.56], [9.95, 0.66, 3.46], [3.22, 8.47, 6.21], [4.48, 6.33, 0.53], [3.54, 8.64, 2.6], [3.95, 2.5, 1.11], [9.49, 7.79, 10.57], [5.16, 6.36, 7.84], [9.04, 4.81, 5.44], [3.51, 4.72, 3.38], [4.25, 10.12, 10.97], [7.63, 3.11, 7.9], [7.95, 11.05, 9.39], [9.95, 10.6, 0.59], [6.66, 4.94, 10.36], [0.88, 3.25, 3.82], [6.75, 3.02, 3.76]]}}, "density": {"method": "The volume that VASP's r²SCAN+rVV10 gave after the learned potential's quench.", "known_error": "It was 4% from the measured density (root mean square) in 45 oxide glasses and dense films.", "g_per_cm3": 6.45}, "thermal_conductivity": {"method": "Calculated by the harmonic theory of Allen and Feldman, in r²SCAN+rVV10 without spin, by our plane-wave PAW DFT code. That relaxed the cell's atoms again at its volume, to 0.003 eV/Å, and found its force constants by perturbation theory, at 500 eV and Γ. They were interpolated to 4×4×4 wavevectors, with the long-ranged forces of the Born charges. A mode's diffusivity sums its couplings to the others by the heat flux, and we gave that sum's delta function a Gaussian's standard deviation of 0.98 meV, which is four spacings of the lower half of the modes. The modes have Bose–Einstein statistics, and the structure is frozen at every temperature. Anharmonicity, the long free paths of sound waves, any electrons' heat and a film's interfaces are left out.", "known_error": "It usually reads low, and it failed its check on films. For about 55 bulk oxide glasses at room temperature, it gave a median 0.8 of the measured value, and 0.65 to 1.1 for eight in ten. About a quarter of those were measured as diffusivities, which we multiplied by our own heat capacities. For 19 oxide and nitride films the median was 0.8 too, but that range was 0.5 to 1.6, and it predicted the changes between one laboratory's films no better than assuming none. In–Zn and In–Ga–Zn oxides read 0.45 to 0.75, and no oxide of Hf or Zr could be checked. Other temperatures are nearly unchecked, and the cold values can be much lower still, as Si₃N₄'s was at 100 K.", "at_300_k_w_per_m_k": 0.703, "along_x_y_and_z_at_300_k_w_per_m_k": [0.74, 0.677, 0.691], "by_temperature_w_per_m_k": {"100 K": 0.347, "150 K": 0.486, "200 K": 0.585, "250 K": 0.655, "300 K": 0.703, "400 K": 0.761, "500 K": 0.792, "600 K": 0.811}}, "dielectric_response": {"method": "Perturbation theory in r²SCAN+rVV10 by our DFT code, on a shifted 2×2×2 mesh, with the ions' part from the harmonic modes at Γ. One soft mode can dominate that part in a cell.", "known_error": "These weren't themselves checked against measurements. In 356 oxide cells both constants were a median 2% above those of a method in VASP, whose static constant erred by about 25% against measured oxides. That one was 1.6 to 1.8 times too high for five of nine films with much La or Zr, and only 0.4 to 0.6 of the four highest measured constants, those of Nb₂O₅, SrTa₂O₆, LaLuO₃ and a bismuth borate.", "electronic_dielectric_constant": 4.92, "static_dielectric_constant": 29.7, "mean_born_charges_e": {"Bi": 4.2, "O": -2.66, "Ti": 4.88, "Zr": 5.25}}, "notes_on_the_results": {"remarks": ["1 of the 6 melts showed Bragg peaks at first, and ended amorphous only when cooled again, faster."]}, "run_times": ["r²SCAN+rVV10 relaxation, perturbation theory with a field and Allen–Feldman sums in our DFT code (101 atoms): 723 s on 16 vCPUs (AMD EPYC)."]}